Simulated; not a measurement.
{"formula": "Ti6ZnAl", "space_group": "P4/mmm", "property": "orbital make-up of the electronic states", "method": {"name": "r²SCAN, with Löwdin's projections of the states", "program": "our DFT code", "known_error": "In our tests on 61 crystals, our DFT code and VASP agreed within 0.05 eV on a centre and 1 point on a share nine times in ten, but another choice of orbitals often changes a share by 10 to 60% of itself, and typically moves a centre by 0.1 eV, or by 0.3 for an early metal's d and 0.7 for a metal's p."}, "notes": ["Our DFT code projects the states on free atoms' orbitals, made orthogonal by Löwdin's method, and our own script averages over energy, so counts and shares are approximate.", "A shell's centre is the mean energy of the middle 80% of its filled states, over all its element's atoms, and its marks are the means around their 10% and 90% points. Its count includes its share of the bonds, so a formally empty shell has one too.", "In our tests against measurement (in arXiv:1505.05245 and arXiv:2007.11150), r²SCAN put the d states of Zn and Cd 1.6 to 3.2 eV too high.", "Energies are from the Fermi level, and states are counted down to −17 eV. A shell may have gaps between its marks, so its centre is a mean and needn't be a level. Weight in a distant band can pull a mark far out, and the centre too.", "Densities of states are of both spins, and are converged to about 5%, except beside narrow peaks and in dips. Those at the Fermi level are averaged over about 0.1 eV, so beside a steep edge they take in its tail.", "The rest of the states lies in shells that aren't named, such as most elements' outer s, or in no orbital, as between the atoms. Most metals' empty p shells aren't projected on, so their neighbours' counts and shares take in part of that weight.", "The remaining notes are on the crystal's structure and ground state.", "r²SCAN can give a metal moments that are too large, or that the real one lacks, and can choose the wrong order."], "structure": {"cell": {"a": 4.041, "c": 8.023}, "sites": [["Ti", "1a", 0, 0, 0], ["Ti", "1b", 0, 0, 0.5], ["Ti", "4i", 0, 0.5, 0.2491], ["Zn", "1c", 0.5, 0.5, 0], ["Al", "1d", 0.5, 0.5, 0.5]], "relaxed_in": "r²SCAN", "starting_structure": "a calculated one from the Alexandria database"}, "values": {"filled_shells": {"Ti 3d": {"electrons_per_atom": 3.0, "centre_eV": -1.21, "lower_mark_eV": -3.1, "upper_mark_eV": -0.3}, "Zn 3d": {"electrons_per_atom": 9.9, "centre_eV": -7.01, "lower_mark_eV": -7.1, "upper_mark_eV": -6.9}, "Al 3p": {"electrons_per_atom": 2.7, "centre_eV": -2.42, "lower_mark_eV": -4.4, "upper_mark_eV": -1.0}}, "states_at_the_fermi_level_per_eV_per_atom": 0.87, "mean_states_per_eV_per_atom_in_ranges_from_the_fermi_level": {"−1.5 to 0 eV": 1.18, "−0.3 to 0 eV": 1.01, "0 to 0.3 eV": 0.82, "0 to 1.5 eV": 0.97}, "shares_at_the_fermi_level_percent": {"Ti 3d": 87, "Al 3p": 2, "the rest": 11}, "states_at_the_fermi_level_per_eV_per_atom_of_its_element": {"Ti 3d": 1.01, "Zn 3d": 0.019, "Al 3p": 0.12}}, "ground_state": {"method": "r²SCAN", "program": "our DFT code", "energy_above_hull_meV_per_atom": 20, "magnetic_order": "antiferromagnetic"}, "notes_on_the_results": {"notes": ["Within 1.5 eV of the Fermi level the density of states, per eV and atom and averaged over about 0.1 eV, is highest (1.81) at the lower end of that range. Within 1.5 eV of the Fermi level it is lowest (0.31) at +1.35 eV."]}, "run_times": {"this_property": ["Our DFT code, r²SCAN single point with density of states (8 atoms, 405 k-points, 2,048-point k-mesh for the density of states, spin-polarised): 50 s on 16 vCPUs (AMD EPYC)."]}}